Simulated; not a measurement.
{"formula": "GaAlAs2", "space_group": "P-4m2", "property": "point defect", "of": {"defect": "C on As's site"}, "method": {"name": "HSE06 supercell at one k-point, with the atoms relaxed from where r²SCAN left them after a search in PBEsol, and corrected for its size, with r²SCAN's changes of energy in a larger supercell of 96 atoms", "program": "VASP 6.6.1, with our DFT code for the band gap and the permittivities, and pydefect 0.10.1 for the correction", "known_error": "Only two deep acceptors' levels were checked, which were 0.06 and 0.13 eV deeper than measured; those tests had no larger supercell and no relaxation in the hybrid."}, "notes": ["Charges from +1 to −1 were calculated, in a supercell of 48 atoms whose images lie 10.6 Å apart. There, at one mean-value k-point, away from Γ, VASP relaxed 13 defect structures with PBEsol, and then, with r²SCAN, the best at each charge that the defect held. A relaxation stops, often at its first step in the second functional, once it is predicted to gain under 4 meV more in the first or 8 meV in the second, and that gain is counted. One that runs out of steps may have up to 50 meV left. The size correction (after Kumagai and Oba) uses a static permittivity of 11.7 to 11.8 by axis.", "Only the nearest neighbours are listed, so longer bonds may be left out.", "A shallow level's depth isn't the hybrid's own, since the model takes its mass and permittivity from the study in r²SCAN.", "The remaining notes are on the crystal's structure and ground state.", "The gap in r²SCAN is typically 20 to 30% too narrow, by our tests."], "caution": "Some of these results are doubtful; see the notes after them.", "structure": {"cell": {"a": 4.013, "c": 5.668}, "sites": [["Ga", "1a", 0, 0, 0], ["Al", "1c", 0.5, 0.5, 0.5], ["As", "2g", 0, 0.5, 0.2507]], "relaxed_in": "r²SCAN", "starting_structure": "an ordered model of a disordered alloy, made by putting other elements into a structure from the Materials Project or the Crystallography Open Database and relaxing it with the learned potential PET-OMat"}, "values": {"host_band_gap_eV": 1.84, "stable_charges": [0, -1], "transition_levels": [{"charges": "0/-1", "above_valence_band_eV": 0.04, "below_conduction_band_eV": 1.8, "kind": "shallow acceptor"}]}, "ground_state": {"method": "r²SCAN", "program": "our DFT code", "energy_above_hull_meV_per_atom": 4, "magnetic_order": "none"}, "notes_on_the_results": {"notes": ["VASP then relaxed the perfect cell and four of the defect's structures in HSE06, on the same lattice. The perfect cell's atoms hardly moved. The valence-band top is the perfect cell's highest level, moved by r²SCAN's step from its k-point to the true top, and the gap of 1.8 eV is HSE06's by our DFT code.", "With r²SCAN, VASP also relaxed the states that are stable or nearly so in a larger supercell, of 96 atoms whose images lie 13.9 Å apart, and corrected them likewise. That changed their energies by −0.05 eV at −1. HSE06 wasn't run in that cell, and its energies at those charges are given the same changes.", "As the Fermi level rises through the gap, the defect's charge goes from 0 to −1. (0/−1) is shallow: no deeper state of its hole was found, and a hydrogen-like model with a calculated band mass of 0.39 free-electron masses binds it by roughly 0.038 eV. No positive state was found to be stable in the gap.", "Counting from the valence-band top, the study from r²SCAN's energies, in the same gap, has (0/−1) shallow, about 0.038 eV from the valence-band top by a hydrogen-like model.", "At a charge of −1, it has 2 Al at 2.01 Å and 2 Ga at 2.06 Å, where As had 2 Al at 2.45 Å and 2 Ga at 2.46 Å.", "The defect's own relaxation in HSE06 gained 0.01 eV at +1, 0.01 eV at 0 and 0.01 eV at −1.", "These further numbers aren't settled. Another state at a charge of 0 isn't counted, since some of the charge is in a band. If it is counted, then by HSE06's own states, at +1, 0 and −1, (0/−1) lies 0.16 eV above the valence-band top. The energy of so spread a hole depends on the cell. At its one k-point, the perfect crystal's highest filled level lies 0.13 eV below the valence-band top, and the hole gains up to 0.12 eV by exchange with itself.", "Another form of this crystal is 1 meV per atom lower, so this one may be unstable to a distortion that this supercell can't hold."]}, "run_times": {"this_property": ["Our DFT code, r²SCAN single point (4 atoms, 96 k-points): 5 s on 4 vCPUs (AMD EPYC).", "Our DFT code, HSE06 single point with band energies (4 atoms, 245 k-points, bands at 2 k-points): 21 s on 16 vCPUs (AMD EPYC).", "Our DFT code, r²SCAN single point with band energies (4 atoms, 245 k-points, bands at 4 k-points): 5 s on 4 vCPUs (AMD EPYC).", "Our DFT code, r²SCAN DFPT Γ-point phonons, permittivity and Born charges with their ground state (4 atoms, 150 k-points, 968-point k-mesh for the density and further k-points of its own for the field's response): 52 s on 4 vCPUs (AMD EPYC).", "pydefect, finite-size charge corrections, 14 runs: 2 to 3 s each on 4 vCPUs (AMD EPYC), summing to 35 s.", "Its runs, timed or not, include those on the perfect crystal, and the semilocal search for the defect's structures."]}}